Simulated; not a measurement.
{"formula": "CaTi2S4", "space_group": "P-1", "property": "relaxed structure and formation energy", "method": {"name": "r²SCAN", "program": "dft", "known_error": "On compounds other than oxides and halides in our tests, it missed measured formation enthalpies by 0.06 eV per atom and volumes by 1.6% on average. Its competing phases and elements may have used any of our builds. Put on one zero, their energies agreed within 0.13 meV per atom in nine of ten, but about one magnetic run in fifty ended in another state."}, "notes": ["A learned potential took the relaxation's first steps, and DFT finished it. No distortion of lower symmetry was looked for, except any that an order of spins or orbitals brings, so the crystal may be unstable against one.", "The hull is built from a list of measured and predicted phases of these elements, in the same method. Most of those were relaxed by a learned potential and then loosely by DFT, which in a few left the potential's cell as it was.", "In our tests the cohesive energies of 22 transition metals missed by 0.4 eV per atom on average, and a compound carries its elements' errors in proportion.", "The states at the Fermi level are averaged over about 0.1 eV.", "A label such as Ca1 counts that element's sites, in the structure's order.", "The formation energy is relative to fcc Ca, ω-Ti (lower in r²SCAN than its usual form) and orthorhombic S₈.", "Without a U, r²SCAN can turn an insulating sulfide or selenide with moments into a metal, as r²SCAN did GaV₄S₈ in our tests, though most such metals had no gap in HSE06 either.", "r²SCAN can give a metal moments that are too large, or that the real one lacks, and can choose the wrong order."], "values": {"formation_energy_eV_per_atom": -1.823, "energy_above_hull_meV_per_atom": 52, "cohesive_energy_eV_per_atom": 5.15, "band_gap_eV": 0.0, "states_at_fermi_level_per_eV_per_atom": 0.2, "unenhanced_sommerfeld_coefficient_mJ_per_K2_per_mol_of_atoms": 0.48, "density_g_per_cm3": 3.08, "volume_Å3_per_atom": 20.32, "magnetic_order": "antiferromagnetic", "kind_of_order_is_decided_in_this_method": true, "net_moment_μB_per_formula_unit": 0.0, "dimensions_of_bonding": 3, "is_polar": false, "nearest_neighbours_Å": {"Ti–S": 2.42, "Ca–S": 2.75}, "neighbours": {"Ca1 and Ca2": "6 S at 2.75 to 2.79 Å [CaS₆ octahedron, angles 79 to 101°]", "Ti1 and Ti2": "6 S at 2.42 to 2.57 Å [TiS₆ octahedron, angles 85 to 95°]", "S1": "3 Ti (1 at 2.44, 1 at 2.47 and 1 at 2.50 Å) and 2 Ca at 2.75 Å", "S2": "3 Ti (1 at 2.42, 1 at 2.47 and 1 at 2.51 Å) and 1 Ca at 2.75 Å", "S3": "3 Ti (1 at 2.51, 1 at 2.52 and 1 at 2.57 Å) and 2 Ca at 2.78 and 2.79 Å", "S4": "3 Ti (1 at 2.45, 1 at 2.47 and 1 at 2.54 Å) and 1 Ca at 2.79 Å"}, "shortest_distances_of_other_pairs_Å": {"Ti–Ti": 3.36, "Ca–Ca": 3.6, "Ca–Ti": 3.8}, "lowest_mixture_of_other_formulas": [{"formula": "Ti2S3", "space_group": "Cc", "share_of_atoms": 0.714, "formation_energy_eV_per_atom": -1.641, "structure_is_by_analogy": true}, {"formula": "CaS", "space_group": "Fm-3m", "share_of_atoms": 0.286, "formation_energy_eV_per_atom": -2.461, "structure_is_from": "the Materials Project"}], "energy_above_that_mixture_meV_per_atom": 52}, "structure": {"cell": {"a": 6.846, "b": 7.029, "c": 7.046, "alpha": 61.54, "beta": 74.97, "gamma": 75.31}, "sites": [["Ca", "1a", 0, 0, 0], ["Ca", "1g", 0, 0.5, 0.5], ["Ti", "2i", 0.496, 0.2584, 0.754], ["Ti", "2i", 0.4993, 0.2665, 0.2439], ["S", "2i", 0.2749, 0.619, 0.1158], ["S", "2i", 0.2845, 0.6231, 0.616], ["S", "2i", 0.2858, 0.1175, 0.6185], ["S", "2i", 0.2901, 0.1198, 0.1203]], "relaxed_in": "r²SCAN", "before_relaxation": {"source": "a calculated one from the Materials Project", "space_group": "P2/m", "cell": {"a": 5.962, "b": 3.561, "c": 6.944, "beta": 107.27}, "sites": [["Ca", "1a", 0, 0, 0], ["Ti", "1f", 0, 0.5, 0.5], ["Ti", "1g", 0.5, 0, 0.5], ["S", "2m", 0.2412, 0, 0.7136], ["S", "2n", 0.2642, 0.5, 0.2807]]}}, "notes_on_the_results": {"notes": ["The crystal's relaxation began in space group P2/m with 7 atoms in the primitive cell, and didn't keep that symmetry.", "Through its 6 S, each Ca shares edges with 2 Ca and 6 Ti, and corners with 6 Ti. Through its 6 S, Ti1 shares edges with 4 Ca and 6 Ti. Through its 6 S, Ti2 shares edges with 2 Ca and 6 Ti, and corners with 6 Ca.", "Another structure of this formula, one from the Materials Project in space group P2/m, lies 3 meV per atom above the crystal, which counts as a tie, and has nearly the same volume.", "Against the structure on which the magnetic orders were first compared, the lowest one's relaxation shifts atoms by up to 0.10 Å."]}, "run_times": {"relaxation_and_ground_state": ["The learned potential PET-MAD, first guess at the structure, which DFT may not use (7 atoms): 14 s on 4 vCPUs (AMD EPYC).", "r²SCAN single point, 2 runs (7 atoms): 10 s (320 k-points, light settings) and 15 s (72 k-points, spin-polarised) on 4 vCPUs (AMD EPYC).", "r²SCAN single point, 24 runs (spin-polarised): from 6 s (7 atoms, 336 k-points, light settings) to 58 s (28 atoms, 192 k-points) on 16 vCPUs (AMD EPYC), summing to 7.1 min.", "r²SCAN relaxation, 4 runs (spin-polarised): from 14 s (7 atoms, 280 k-points, 6 steps) to 71 s (28 atoms, 80 k-points, 7 steps) on 16 vCPUs (AMD EPYC), summing to 2.8 min.", "r²SCAN single point with band energies (28 atoms, 192 k-points, bands at 244 k-points, spin-polarised): 2.5 min on 16 vCPUs (AMD EPYC).", "Together these used 3.4 vCPU-hours."]}}